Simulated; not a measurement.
{"series": "Wet etching by H₃PO₄, with 2 further water molecules: Si–OSiH₃, with OH or OSiH₃ on the centre", "what_changes": "the number of OSiH₃ groups on the centre", "about": "These values are gathered from the members' own records, and the series may have further members that aren't given here. A pair of members is compared in the methods that have both. The methods disagree on it if two put it in opposite orders, each by more than any stated margin, and it's otherwise too close to tell if one is within that margin. Signs are counted likewise. A percentage is null where the mean size is within the margin. Agreement between methods doesn't show that they're right.", "quantities": [{"quantity": "the free-energy barrier at 25 °C, in kJ/mol, as the largest rise from the separate reactants, their complex or an intermediate", "methods_and_checks": ["Each cluster is a free molecule, whose name gives the bond that breaks after a dash, or as atoms 1 and 2 of its SMILES, and one step's rate isn't a film's etch rate. The functionals' values are def2-TZVPD single points by PySCF 2.15.1, in SMD water unless another continuum is named, on B3LYP-D4's structures, which a learned potential proposed, and with B3LYP-D4's vibrations. Any CCSD(T) is Psi4 1.11's DLPNO, with MP2's correction to the basis limit and ωB97M-V's solvation. The separate reactants are the cluster alone, and the etchant with its waters, each at 1 mol/L but for water, which is pure. Every method's barrier is along the path whose top is the lowest found by ωB97M-V, though it may start from a minimum beside that path, and every method's highest free energy is on that same path, which needn't be the lowest by the other methods. These calculations missed their check against measurements. ωB97M-V's barriers are 13 kJ/mol (17%) off on average for molecules in water, and order 49 of 53 clearly different pairs rightly, but its differences are about as far off as the measured ones are large. Against films' etch rates it's 27 kJ/mol (30%) off for Si, Ge and their compounds, and 44 (54%) too low for metals' oxides. It orders only 24 of 35 clear pairs of films rightly, and wrongly makes nitride faster than silica in dilute HF, and Ge slower than Si in H₂O₂."], "members": [{"member": "Si(OH)₃–OSiH₃", "note": "Associative. Its record lists a doubt.", "ωB97M-V": 68.8, "PBE0-D3(BJ)": 65.8, "r²SCAN-D4": 64.0, "LC-ωPBE-D3(BJ)": 66.3, "ωB97M-V in C-PCM": 76.0}, {"member": "Si(OSiH₃)(OH)₂–OSiH₃", "note": "Associative.", "ωB97M-V": 71.8, "PBE0-D3(BJ)": 67.9, "r²SCAN-D4": 63.8, "LC-ωPBE-D3(BJ)": 68.2, "ωB97M-V in C-PCM": 75.6}], "agreement": {"margin": 4.0, "all methods": {"on_each_member's_sign": {"agree": 2, "disagree": 0}, "on_each_pair's_order": {"agree": 0, "disagree": 0, "too_close_to_tell": 1}}, "PBE0-D3(BJ) against ωB97M-V": {"on_each_member's_sign": {"agree": 2, "disagree": 0}, "on_each_pair's_order": {"agree": 0, "disagree": 0, "too_close_to_tell": 1}, "mean_difference": -3.45, "mean_absolute_difference_as_percent_of_the_mean_size": 4.9, "mean_absolute_difference_in_changes_between_members_as_percent_of_their_mean_size": null}, "r²SCAN-D4 against ωB97M-V": {"on_each_member's_sign": {"agree": 2, "disagree": 0}, "on_each_pair's_order": {"agree": 0, "disagree": 0, "too_close_to_tell": 1}, "mean_difference": -6.4, "mean_absolute_difference_as_percent_of_the_mean_size": 9.1, "mean_absolute_difference_in_changes_between_members_as_percent_of_their_mean_size": null}, "LC-ωPBE-D3(BJ) against ωB97M-V": {"on_each_member's_sign": {"agree": 2, "disagree": 0}, "on_each_pair's_order": {"agree": 0, "disagree": 0, "too_close_to_tell": 1}, "mean_difference": -3.05, "mean_absolute_difference_as_percent_of_the_mean_size": 4.3, "mean_absolute_difference_in_changes_between_members_as_percent_of_their_mean_size": null}, "ωB97M-V in C-PCM against ωB97M-V": {"on_each_member's_sign": {"agree": 2, "disagree": 0}, "on_each_pair's_order": {"agree": 0, "disagree": 0, "too_close_to_tell": 1}, "mean_difference": 5.5, "mean_absolute_difference_as_percent_of_the_mean_size": 7.8, "mean_absolute_difference_in_changes_between_members_as_percent_of_their_mean_size": null}}}, {"quantity": "the path's highest free energy above the separate reactants at 25 °C, in kJ/mol", "methods_and_checks": ["Each cluster is a free molecule, whose name gives the bond that breaks after a dash, or as atoms 1 and 2 of its SMILES, and one step's rate isn't a film's etch rate. The functionals' values are def2-TZVPD single points by PySCF 2.15.1, in SMD water unless another continuum is named, on B3LYP-D4's structures, which a learned potential proposed, and with B3LYP-D4's vibrations. Any CCSD(T) is Psi4 1.11's DLPNO, with MP2's correction to the basis limit and ωB97M-V's solvation. The separate reactants are the cluster alone, and the etchant with its waters, each at 1 mol/L but for water, which is pure. Every method's barrier is along the path whose top is the lowest found by ωB97M-V, though it may start from a minimum beside that path, and every method's highest free energy is on that same path, which needn't be the lowest by the other methods. These calculations missed their check against measurements. ωB97M-V's barriers are 13 kJ/mol (17%) off on average for molecules in water, and order 49 of 53 clearly different pairs rightly, but its differences are about as far off as the measured ones are large. Against films' etch rates it's 27 kJ/mol (30%) off for Si, Ge and their compounds, and 44 (54%) too low for metals' oxides. It orders only 24 of 35 clear pairs of films rightly, and wrongly makes nitride faster than silica in dilute HF, and Ge slower than Si in H₂O₂."], "members": [{"member": "Si(OH)₃–OSiH₃", "ωB97M-V": 68.8, "PBE0-D3(BJ)": 65.8, "r²SCAN-D4": 64.0, "LC-ωPBE-D3(BJ)": 66.3, "ωB97M-V in C-PCM": 76.0}, {"member": "Si(OSiH₃)(OH)₂–OSiH₃", "ωB97M-V": 71.8, "PBE0-D3(BJ)": 67.9, "r²SCAN-D4": 63.8, "LC-ωPBE-D3(BJ)": 68.2, "ωB97M-V in C-PCM": 75.6}], "agreement": {"margin": 4.0, "all methods": {"on_each_member's_sign": {"agree": 2, "disagree": 0}, "on_each_pair's_order": {"agree": 0, "disagree": 0, "too_close_to_tell": 1}}, "PBE0-D3(BJ) against ωB97M-V": {"on_each_member's_sign": {"agree": 2, "disagree": 0}, "on_each_pair's_order": {"agree": 0, "disagree": 0, "too_close_to_tell": 1}, "mean_difference": -3.45, "mean_absolute_difference_as_percent_of_the_mean_size": 4.9, "mean_absolute_difference_in_changes_between_members_as_percent_of_their_mean_size": null}, "r²SCAN-D4 against ωB97M-V": {"on_each_member's_sign": {"agree": 2, "disagree": 0}, "on_each_pair's_order": {"agree": 0, "disagree": 0, "too_close_to_tell": 1}, "mean_difference": -6.4, "mean_absolute_difference_as_percent_of_the_mean_size": 9.1, "mean_absolute_difference_in_changes_between_members_as_percent_of_their_mean_size": null}, "LC-ωPBE-D3(BJ) against ωB97M-V": {"on_each_member's_sign": {"agree": 2, "disagree": 0}, "on_each_pair's_order": {"agree": 0, "disagree": 0, "too_close_to_tell": 1}, "mean_difference": -3.05, "mean_absolute_difference_as_percent_of_the_mean_size": 4.3, "mean_absolute_difference_in_changes_between_members_as_percent_of_their_mean_size": null}, "ωB97M-V in C-PCM against ωB97M-V": {"on_each_member's_sign": {"agree": 2, "disagree": 0}, "on_each_pair's_order": {"agree": 0, "disagree": 0, "too_close_to_tell": 1}, "mean_difference": 5.5, "mean_absolute_difference_as_percent_of_the_mean_size": 7.8, "mean_absolute_difference_in_changes_between_members_as_percent_of_their_mean_size": null}}}, {"quantity": "the free energy of the whole reaction with the neutral reagent, between separate molecules with no explicit water at 25 °C, in kJ/mol", "methods_and_checks": ["Each cluster is a free molecule, whose name gives the bond that breaks after a dash, or as atoms 1 and 2 of its SMILES, and one step's rate isn't a film's etch rate. The functionals' values are def2-TZVPD single points by PySCF 2.15.1, in SMD water unless another continuum is named, on B3LYP-D4's structures, which a learned potential proposed, and with B3LYP-D4's vibrations. Any CCSD(T) is Psi4 1.11's DLPNO, with MP2's correction to the basis limit and ωB97M-V's solvation. The separate reactants are the cluster alone, and the etchant with its waters, each at 1 mol/L but for water, which is pure.", "Against eight measured equilibria, ωB97M-V's net reactions are 28 kJ/mol (109%) too favourable for the four in which HF replaces a borate's OH, and 6 (47%) off on average for the rest."], "members": [{"member": "Si(OH)₃–OSiH₃", "ωB97M-V": 12.1, "PBE0-D3(BJ)": 12.0, "r²SCAN-D4": 12.3, "LC-ωPBE-D3(BJ)": 12.2, "CCSD(T)": 12.9, "ωB97M-V in C-PCM": 11.0}, {"member": "Si(OSiH₃)(OH)₂–OSiH₃", "ωB97M-V": 14.0, "PBE0-D3(BJ)": 14.1, "r²SCAN-D4": 15.2, "LC-ωPBE-D3(BJ)": 12.8, "CCSD(T)": 15.6, "ωB97M-V in C-PCM": 17.2}], "agreement": {"margin": 4.0, "all methods": {"on_each_member's_sign": {"agree": 2, "disagree": 0}, "on_each_pair's_order": {"agree": 0, "disagree": 0, "too_close_to_tell": 1}}, "PBE0-D3(BJ) against ωB97M-V": {"on_each_member's_sign": {"agree": 2, "disagree": 0}, "on_each_pair's_order": {"agree": 0, "disagree": 0, "too_close_to_tell": 1}, "mean_difference": 0.0, "mean_absolute_difference_as_percent_of_the_mean_size": 0.8, "mean_absolute_difference_in_changes_between_members_as_percent_of_their_mean_size": null}, "r²SCAN-D4 against ωB97M-V": {"on_each_member's_sign": {"agree": 2, "disagree": 0}, "on_each_pair's_order": {"agree": 0, "disagree": 0, "too_close_to_tell": 1}, "mean_difference": 0.7, "mean_absolute_difference_as_percent_of_the_mean_size": 5.4, "mean_absolute_difference_in_changes_between_members_as_percent_of_their_mean_size": null}, "LC-ωPBE-D3(BJ) against ωB97M-V": {"on_each_member's_sign": {"agree": 2, "disagree": 0}, "on_each_pair's_order": {"agree": 0, "disagree": 0, "too_close_to_tell": 1}, "mean_difference": -0.55, "mean_absolute_difference_as_percent_of_the_mean_size": 5.0, "mean_absolute_difference_in_changes_between_members_as_percent_of_their_mean_size": null}, "CCSD(T) against ωB97M-V": {"on_each_member's_sign": {"agree": 2, "disagree": 0}, "on_each_pair's_order": {"agree": 0, "disagree": 0, "too_close_to_tell": 1}, "mean_difference": 1.2, "mean_absolute_difference_as_percent_of_the_mean_size": 9.2, "mean_absolute_difference_in_changes_between_members_as_percent_of_their_mean_size": null}, "ωB97M-V in C-PCM against ωB97M-V": {"on_each_member's_sign": {"agree": 2, "disagree": 0}, "on_each_pair's_order": {"agree": 0, "disagree": 0, "too_close_to_tell": 1}, "mean_difference": 1.05, "mean_absolute_difference_as_percent_of_the_mean_size": 16.5, "mean_absolute_difference_in_changes_between_members_as_percent_of_their_mean_size": null}}}]}